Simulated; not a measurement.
{"formula": "CaMn2O4", "space_group": "Cmcm", "property": "magnetic ordering temperature, exchange couplings and magnons", "method": {"name": "r²SCAN linear response, with a classical Monte Carlo", "program": "The DFT code and UppASD 6.0.2", "known_error": "On insulators it came within a fifth of the measured ordering temperature for 10 of 16 in our first test, but within a quarter for only 3 of 11 in a second, where it gave 0.5 to 5 times the measured one."}, "notes": ["The spins are turned slightly, with all the electrons free to relax, and the energy is mapped on E = −Σ J e·e over pairs of unit vectors, so a positive J favours parallel spins.", "The response is on a k-mesh of 400 points, with 292 empty bands and a smearing of 0.1 eV.", "The response leaves out the U with which the crystal was relaxed.", "The Curie–Weiss temperature is much rougher than an ordering temperature, and can have the wrong sign where couplings compete.", "The remaining notes are on the crystal's structure and ground state.", "In our tests on oxides, the gap in r²SCAN with a U missed measured ones by 0.5 eV on average, and was about as often too wide as too narrow.", "r²SCAN+U can choose the wrong magnetic order, or give one to a crystal that really has none."], "caution": "Some of these results are doubtful; see the notes after them.", "structure": {"cell": {"a": 3.11, "b": 9.983, "c": 9.628}, "sites": [["Ca", "4c", 0, 0.1007, 0.25], ["Mn", "8f", 0, 0.3618, 0.0677], ["O", "4a", 0, 0, 0], ["O", "4c", 0, 0.4319, 0.25], ["O", "8f", 0, 0.2768, 0.6067]], "relaxed_in": "r²SCAN+U (U = 1.7 eV on Mn)", "starting_structure": "a calculated one from the Materials Project"}, "values": {"neel_temperature_K": null}, "ground_state": {"method": "r²SCAN+U", "program": "dft", "energy_above_hull_meV_per_atom": 47, "magnetic_order": "antiferromagnetic"}, "notes_on_the_results": {"notes": ["Since this calculation closes the gap, none of the figures below is given as a value.", "In this calculation it is a metal, although the ground state has a gap, so what follows are a metal's couplings and may be far from the insulator's. Its spins are Mn 3.93 μB, with what they induce around them.", "The chief couplings in meV, each with the first atom's number of such neighbours and how their spins lie: Mn–Mn −20.1 (2 at 3.02 Å, opposed), −3.6 (1 at 3.05 Å, parallel), +5.3 (2 at 3.11 Å, parallel), −15.3 (1 at 3.51 Å, opposed), +16.9 (2 at 4.36 Å, parallel), −1.4 (2 at 6.22 Å, parallel).", "All of one atom's couplings add up to: Mn +93.8 meV. In such a sum each counts as positive where it favours this order. The model fades them out between 7 and 14 Å, and each sum is of the faded ones, though the chief couplings are given whole. In the model, parallel spins lie 54 meV per spin above this order, with the structure held.", "In the model this order is stable against every small turn, so no spiral, canting or other order lies lower.", "In a classical Monte Carlo (UppASD) it orders at 259 K, against 363 K in mean field. The Curie–Weiss temperature is −55 K.", "Magnons, by UppASD's linear spin-wave theory without anisotropy: their band is 74 meV wide, and long waves travel at 12 km/s. The higher magnons would be broadened by the electrons' spin flips.", "The remaining notes are on the crystal's structure and ground state.", "The crystal lies 47 meV per atom above another structure of this formula, a measured one (COD 9012372) in space group Pbcm."]}, "run_times": {"this_property": ["r²SCAN single point (28 atoms, 48 k-points, spin-polarised, light settings): 48 s on 4 vCPUs (AMD EPYC).", "r²SCAN single point with exchange couplings (28 atoms, 400 k-points, spin-polarised): 1.7 h on 32 vCPUs (AMD EPYC).", "UppASD, classical Heisenberg Monte Carlo temperature scan with the model's ground state and spin waves (8 spins and 1,232 couplings per cell, supercells of some thousands of spins): 18 s on 16 vCPUs (Intel Xeon).", "Together these used 55 vCPU-hours."]}}